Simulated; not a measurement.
{"formula": "Fr2TlScF6", "space_group": "Fm-3m", "property": "refractive index and optical absorption", "method": {"name": "r²SCAN with spin–orbit coupling, by independent particles, with the shift that would give HSE06's gap without the coupling, and without excitons, local fields or phonons", "program": "dft", "known_error": "In our tests it missed 15 measured gaps of compounds of Tl, Pb or Bi by 0.4 eV on average, mostly too low, and eight refractive indices were 4% too high."}, "notes": ["Each transition is smeared by 0.1 eV, which limits how well an onset is placed.", "In our tests on five halides of Tl or Pb, HSE06's gap with the coupling was 0.4 to 1.0 eV narrower than the measured one.", "The remaining notes are on the crystal's structure and ground state.", "Nearly all the compounds of Fr from which the hull is built are copies of like elements' compounds, so a missing competing phase is likelier than usual.", "The gap of a halide in r²SCAN is typically 25 to 35% too narrow, by our tests.", "With spin–orbit coupling a gap in r²SCAN is usually too narrow, so it needn't be nearer the real one than the gap without."], "values": {"refractive_index_at_long_wavelengths": 1.66, "electronic_permittivity": 2.75, "refractive_index_at_589_nm": 1.68, "abbe_number": 43, "onset_of_direct_absorption_at_1_per_μm_eV": 6.0, "onset_above_band_gap_eV": 0.08, "onset_of_direct_absorption_at_10_per_μm_eV": 6.02, "direct_absorption_at_589_nm_per_μm": 0, "efficiency_of_an_ideal_solar_cell_0.5_μm_thick_by_direct_absorption_percent": 0.0}, "structure": {"cell": {"a": 9.441}, "sites": [["Fr", "8c", 0.25, 0.25, 0.25], ["Tl", "4a", 0, 0, 0], ["Sc", "4b", 0.5, 0.5, 0.5], ["F", "24e", 0.2858, 0, 0]], "relaxed_in": "r²SCAN", "starting_structure": "a guess, made by putting other elements into another crystal's structure, with its cell estimated from like compounds, by learned potentials and a fit to DFT's volumes"}, "ground_state": {"method": "r²SCAN", "program": "dft", "energy_above_hull_meV_per_atom": 0, "magnetic_order": "none"}, "notes_on_the_results": {"notes": ["Every transition is moved up by 0.69 eV, which without the coupling would make the least direct gap 6.56 eV, as in HSE06. The coupling narrows r²SCAN's least direct gap by 0.55 eV, to 5.31 eV, which the shift makes 6.00 eV. It narrows r²SCAN's band gap by 0.34 eV, and the same change turns the 6.26 eV in HSE06 into 5.92 eV.", "Up to 13 eV, the mean ε₂, smoothed by 0.1 eV, has 5 peaks, of which the lowest in energy and the most prominent are 2.6 at 6.2 eV, 2.8 at 7.5 eV, 3.7 at 9.0 eV and 2.9 at 11.5 eV.", "Without the coupling, by the same functional and shift, absorption would reach 1 per μm at 6.56 eV, which is 0.30 eV above its band gap of 6.26 eV; the index at 589 nm would be 1.67; the Abbe number would be 46.9; a film's efficiency would be 0.0%."]}, "run_times": {"this_property": ["r²SCAN single point (10 atoms, 4×4×4 k-mesh): 9 s on 4 vCPUs (Intel Xeon).", "HSE06 single point with band energies (10 atoms, 3×3×3 k-mesh, bands at 5 k-points): 18 s on 16 vCPUs (Intel Xeon).", "r²SCAN+SOC single point with band energies (10 atoms, 4×4×4 k-mesh, with a search for the band edges over many further k-points): 1.9 min on 16 vCPUs (Intel Xeon).", "r²SCAN+SOC single point with independent-particle optics (10 atoms, 4×4×4 k-mesh, 24×24×24 k-mesh for the optics, 98 empty bands): 16 min on 16 vCPUs (AMD EPYC).", "r²SCAN single point with independent-particle optics (10 atoms, 4×4×4 k-mesh, 24×24×24 k-mesh for the optics, 49 empty bands): 2.2 min on 16 vCPUs (Intel Xeon).", "r²SCAN single point with independent-particle optics (10 atoms, 5×5×5 k-mesh, 49 empty bands, k·p interpolation between the k-points): 58 s on 4 vCPUs (Intel Xeon).", "Together these used 5.4 vCPU-hours."]}}